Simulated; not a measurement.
{"formula": "LaMnO4", "space_group": "P2_1/c", "property": "electric field gradients and quadrupole couplings", "method": {"name": "r²SCAN+U (U = 1.7 eV on Mn)", "program": "dft", "known_error": "In our tests on 74 crystals, none a known magnet or with a U, 83 quadrupole couplings lay typically 10% from the measured ones, but small ones can be far off, and in four salts with nearly degenerate d orbitals Fe's Mössbauer splittings were mostly 1.6 to 3 times too large."}, "notes": ["The gradients are for atoms at rest. Vzz is the tensor's principal value of largest size. A coupling is the size of eQVzz/h, for the isotope's tabulated quadrupole moment Q (Stone, IAEA, INDC(NDS)-0833, 2021). A site's number counts its element's sites in the structure's order.", "The gradients are those of the magnetic state, whose order, uneven filling of the orbitals or slight distortion can give a site a gradient or an asymmetry that the structure's symmetry forbids. Where it makes a site's atoms differ, the largest is given. An NQR line leaves out the hyperfine field of that order, which would split it.", "The remaining notes are on the crystal's structure and ground state.", "In our tests on oxides, the gap in r²SCAN with a U missed measured ones by 0.5 eV on average, and was about as often too wide as too narrow.", "r²SCAN+U can choose the wrong magnetic order, or give one to a crystal that really has none."], "caution": "The crystal's structure or ground state is in some doubt; see the notes after the results.", "values": {"sites": {"La": {"Vzz_1e21_V_per_m2": 10.9, "asymmetry": 0.38, "isotope": "139La", "quadrupole_coupling_size_MHz": 54.2, "highest_NQR_line_MHz": 11.4}, "Mn": {"Vzz_1e21_V_per_m2": -3.94, "asymmetry": 0.59, "Vzz_axis": "at 44° to its shortest bond (to O)", "isotope": "55Mn", "quadrupole_coupling_size_MHz": 31.4, "highest_NQR_line_MHz": 8.9}, "O1": {"Vzz_1e21_V_per_m2": 7.31, "asymmetry": 0.24, "isotope": "17O", "quadrupole_coupling_size_MHz": 4.52, "highest_NQR_line_MHz": 1.34}, "O2": {"Vzz_1e21_V_per_m2": 7.3, "asymmetry": 0.09, "isotope": "17O", "quadrupole_coupling_size_MHz": 4.52, "highest_NQR_line_MHz": 1.35}, "O3": {"Vzz_1e21_V_per_m2": 7.9, "asymmetry": 0.17, "isotope": "17O", "quadrupole_coupling_size_MHz": 4.89, "highest_NQR_line_MHz": 1.46}, "O4": {"Vzz_1e21_V_per_m2": 7.53, "asymmetry": 0.04, "isotope": "17O", "quadrupole_coupling_size_MHz": 4.66, "highest_NQR_line_MHz": 1.4}}}, "structure": {"cell": {"a": 6.666, "b": 7.257, "c": 8.381, "beta": 125.89}, "sites": [["La", "4e", 0.1794, 0.1558, 0.2807], ["Mn", "4e", 0.311, 0.6645, 0.1988], ["O", "4e", 0.1043, 0.6598, 0.6102], ["O", "4e", 0.1821, 0.0015, 0.7525], ["O", "4e", 0.3423, 0.6105, 0.0185], ["O", "4e", 0.394, 0.218, 0.1209]], "relaxed_in": "r²SCAN+U (U = 1.7 eV on Mn)", "starting_structure": "a guess, made by putting other elements into another crystal's structure, and relaxing or resizing it with learned potentials"}, "ground_state": {"method": "r²SCAN+U", "program": "dft", "energy_above_hull_meV_per_atom": 61, "magnetic_order": "ferromagnetic", "kind_of_order_is_decided_in_this_method": false}, "notes_on_the_results": {"notes": ["By Löwdin's projections, Mn's d orbitals hold 5.08 electrons, and dxy + dx²−y² − (dxz + dyz)/2 − dz² is 0.00, with z along the axis of Vzz. These counts move charge from anions to cations, so they compare only between sites with like neighbours, and to about 0.03 electron. A positive imbalance makes Vzz more positive, but uneven p orbitals, which aren't counted, often outweigh it.", "The remaining notes are on the crystal's structure and ground state.", "The magnetic order is undecided, since the lowest states are too close to rank with confidence.", "The gap depends on the order: in r²SCAN+U and on the same k-points, another state, with opposed spins and no net moment, has a gap that is 0.28 eV wider.", "The electrons with a U may settle in several states, and this is the lowest that a search found in this cell."]}, "run_times": {"this_property": ["r²SCAN+U single point with electric field gradients (24 atoms, 128 k-points, spin-polarised): 45 s on 16 vCPUs (AMD EPYC).", "r²SCAN+U single point (24 atoms, 128 k-points, spin-polarised): 55 s on 16 vCPUs (AMD EPYC).", "Together these used 27 vCPU-minutes."]}}